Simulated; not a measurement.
{"formula": "Co3Pt", "space_group": "Imm2", "property": "relaxed structure and formation energy", "method": {"name": "r²SCAN", "program": "dft", "known_error": "On magnetic metals in our tests, it missed measured formation enthalpies by 0.08 eV per atom and volumes by 2% on average. Its competing phases and elements may have used any of our builds. Put on one zero, their energies agreed within 0.13 meV per atom in nine of ten, but about one magnetic run in fifty ended in another state."}, "notes": ["A learned potential took the relaxation's first steps, and DFT finished it. No distortion of lower symmetry was looked for, except any that an order of spins or orbitals brings, so the crystal may be unstable against one.", "The values with spin–orbit coupling rest on a further run, with no atom moved and the spins started along c. All the others leave it out.", "The hull is built from a list of measured and predicted phases of these elements, in the same method. Most of those were relaxed by a learned potential and then loosely by DFT, which in a few left the potential's cell as it was.", "In our tests the cohesive energies of 22 transition metals missed by 0.4 eV per atom on average, and a compound carries its elements' errors in proportion.", "The states at the Fermi level are averaged over about 0.1 eV.", "A label such as Co1 counts that element's sites, in the structure's order.", "The formation energy is relative to ferromagnetic fcc Co (lower in r²SCAN than its usual form) and fcc Pt.", "r²SCAN puts the magnetic metals Cr, Fe and Co too low in energy beside many of their compounds, so one that has been made can seem unstable, most of all where that element is among its competing phases. In our tests, the formation energies of CoSb, Co₂P, Zr₂Co, HfCo₂, FeGe, FeSi and Cr₃Si lay about 0.1 to 0.2 eV per atom above measured ones, but those of Pt's alloys with Cr or Fe (CrPt₃, FePt, FePt₃ and Fe₃Pt) lay about as far below.", "r²SCAN can give a metal moments that are too large, or that the real one lacks, and can choose the wrong order."], "caution": "Some of these results are doubtful; see the notes after them.", "values": {"formation_energy_eV_per_atom": -0.036, "energy_above_hull_meV_per_atom": 81, "cohesive_energy_eV_per_atom": 5.0, "band_gap_eV": 0.0, "states_at_fermi_level_per_eV_per_atom": 0.79, "unenhanced_sommerfeld_coefficient_mJ_per_K2_per_mol_of_atoms": 1.87, "density_g_per_cm3": 12.8, "volume_Å3_per_atom": 12.06, "magnetic_order": "ferromagnetic", "kind_of_order_is_decided_in_this_method": true, "net_moment_μB_per_formula_unit": 6.03, "formation_energy_with_spin_orbit_eV_per_atom": -0.035, "band_gap_with_spin_orbit_eV": 0.0, "states_at_fermi_level_with_spin_orbit_per_eV_per_atom": 0.79, "dimensions_of_bonding": 3, "is_polar": true, "nearest_neighbours_Å": {"Co–Co": 2.51, "Co–Pt": 2.54}, "neighbours": {"Co1": "8 Co (4 at 2.51, 2 at 2.60 and 2 at 2.63 Å) and 4 Pt (2 at 2.56 and 2 at 2.60 Å) [anticuboctahedron]", "Co2": "9 Co at 2.51 to 2.63 Å and 3 Pt (1 at 2.54 and 2 at 2.58 Å) [anticuboctahedron]", "Pt": "10 Co at 2.54 to 2.60 Å and 2 Pt at 2.63 Å [anticuboctahedron]"}, "lowest_mixture_of_other_formulas": [{"formula": "CoPt", "space_group": "P4/mmm", "share_of_atoms": 0.5, "formation_energy_eV_per_atom": -0.136, "structure_is_from": "the Materials Project"}, {"formula": "Co", "share_of_atoms": 0.5}], "energy_above_that_mixture_meV_per_atom": 32}, "structure": {"cell": {"a": 2.627, "b": 8.277, "c": 4.438}, "sites": [["Co", "2a", 0, 0, 0], ["Co", "4d", 0, 0.2553, 0.3429], ["Pt", "2b", 0, 0.5, 0.9956]], "relaxed_in": "r²SCAN", "before_relaxation": {"source": "a calculated one from the Alexandria database", "space_group": "Imm2", "cell": {"a": 2.642, "b": 8.336, "c": 4.474}, "sites": [["Co", "2a", 0, 0, 0], ["Co", "4d", 0, 0.2551, 0.3403], ["Pt", "2b", 0, 0.5, 0.9956]]}}, "notes_on_the_results": {"notes": ["The crystal lies 81 meV per atom above another structure of this formula, one from the Materials Project in space group P6_3/mmc. That structure has a formation energy of −0.117 eV per atom and 12.0 Å³ per atom, and is listed with 8 atoms in its primitive cell. On its own mesh of k-points, that structure's gap is zero in r²SCAN."]}, "run_times": {"relaxation_and_ground_state": ["The learned potential PET-OMat, first guess at the structure, which DFT may not use (4 atoms): 9 s on 4 vCPUs (AMD EPYC).", "r²SCAN single point, 14 runs: from 10 s (4 atoms, 192 k-points, spin-polarised) to 4.0 min (8 atoms, 384 k-points, spin-polarised, light settings) on 4 vCPUs (Intel Xeon), summing to 9.7 min.", "r²SCAN single point (8 atoms, 832 k-points, spin-polarised): 21 s on 16 vCPUs (Intel Xeon).", "r²SCAN relaxation, 6 runs (spin-polarised): from 10 s (4 atoms, 784 k-points, 2 steps) to 85 s (4 atoms, 4,320 k-points, 6 steps) on 16 vCPUs (Intel Xeon), summing to 4.2 min.", "r²SCAN single point with band energies (4 atoms, 4,320 k-points, bands at 639 k-points, spin-polarised): 38 s on 16 vCPUs (Intel Xeon).", "r²SCAN single point with density of states (4 atoms, 3,072 k-points, spin-polarised): 33 s on 16 vCPUs (Intel Xeon).", "r²SCAN+SOC single point with density of states (4 atoms, 3,072 k-points): 66 s on 16 vCPUs (Intel Xeon).", "Together these used 2.5 vCPU-hours."]}}